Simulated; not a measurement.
{"title": "On δ-ZnCl₂(100), one Zn atom takes 2 tfac in exchange for the surface's halide", "sort": "ligand exchange", "process": "A model of a step in thermal atomic layer etching. Materials and reagents are varied systematically, so this pair needn't be a known or workable etch.", "surface": "δ-ZnCl₂(100). The reacting atom is one of the top Zn atoms, chosen for its low coordination. It starts with 4 Cl as neighbours, of which no Cl is terminal.", "notation": "Each energy is that of its equation's right side less the left, so it's negative where energy is released. What isn't in square brackets is a gas. tfac is trifluoroacetylacetonate.", "series": [{"series": "On chlorides, heavier halides and chlorinated surfaces, a metal atom takes 2 tfac in exchange for the surface's halide", "what_changes": "the surface", "here": "δ-ZnCl₂(100)"}, {"series": "On δ-ZnCl₂(100), one Zn atom takes 2 of an anionic ligand in exchange for the surface's halide", "what_changes": "the ligand", "here": "tfac"}, {"series": "On δ-ZnCl₂(100), one Zn atom takes one tfac after another", "what_changes": "their number", "here": 2}, {"series": "On chlorides, heavier halides and chlorinated surfaces, a metal atom takes as many tfac as its valence", "what_changes": "the surface", "here": "δ-ZnCl₂(100)"}], "method": {"slab": "The slab was cut from the crystal, at r²SCAN+rVV10's lattice, as a stoichiometric and nonpolar one whose ending the learned potential PET-MAD chose. Both its sides were relaxed in r²SCAN+rVV10 before its lowest atoms were held. For this record DFT relaxed all but the 25 held atoms of the slab's 72 (Zn₂₄Cl₄₈), in a periodic cell of 14.26 by 14.26 Å at 64° (1.82 nm²) that is 30 Å high.", "dft": "Plane-wave PAW DFT in our DFT code, with a cutoff of 570 eV (around which the plane waves fade out), the Γ point alone, Gaussian smearing of 0.02 eV and a dipole correction. Each gas is one molecule in a box, at the same cutoff. Structures were converged on r²SCAN+rVV10's own forces, to 0.03 eV/Å unless a doubt says otherwise, by our optimiser, in which a learned potential only chooses the next point. Each energy is then a single point with a search for lower electronic states, magnetic ones included. The values in HSE06-D3(BJ), rev-vdW-DF2, RPBE and ωB97M-V are such single points on r²SCAN+rVV10's structures, and not those methods' own minima or saddles. RPBE has no dispersion term, so can put a state that dispersion binds, as it does a large adsorbed molecule, far too high.", "search": "Each changed surface was searched with the potential PET-MAD-S 1.6, learned from r²SCAN without spin, with D3(BJ) added, in 192 to 960 relaxations from random starts, short hot dynamics, ligands placed anew and hops of anions. Only forms in which every ligand is whole and bonded to the reacting atom, and no other metal atom has moved by over 1.6 Å, were counted. Those counts include a deeper search, from new starts and with more moves of anions, for the surface with 2 tfac on its Zn atom and 2 Cl fewer and the surface without its Zn atom and 2 Cl. The vacancy was also searched without the limit on moves. Molecules' shapes and spins were searched with the learned potential OrbMol-v2. DFT relaxed the lowest one or few of each, and its own lowest is given. A lower form may exist.", "crystal": "The bulk crystal is ZnCl₂ in the space group Pna2_1, relaxed in r²SCAN+rVV10, with a 4×3×4 mesh of k-points."}, "known_errors": ["This sort missed our check against the temperatures at which chlorosilanes and TiCl₄ begin to etch fluoride powders, which tests only an order. Over 17 cases, the energy of an atom's whole removal from one flat face in r²SCAN+rVV10 put 28 of 38 like pairs (74%) in the measured order, where the mark was 75% and chance gives 50%. Those cases rest on seven slabs, and no other ligand or sort of surface was tested.", "A search with twice the effort and another seed led DFT to a form of one of the changed surfaces over 0.1 eV lower in 11 of 46 repeated cases (by up to 1.33 eV). Those repeats were made without any deeper search. On halides, slabs with 1.5 to 2.1 times the atoms changed 12 cases' energies by 0.076 eV on average (2.1% of their mean size), and by at most 0.22. VASP, on the same structures and where it found the same total moments, changed 26 cases' energies by 0.035 eV on average (1.3% of their mean size), and by at most 0.18. A finer k-mesh changed 24 cases' energies by 0.007 eV on average (0.2% of their mean size), and by at most 0.08.", "With two or more ligands on the atom, one search alone can miss a far lower form. ", "Molecules and crystals passed our check of the changes between like cases, against measured or tabulated enthalpies, which include the vibrations that these energies lack. r²SCAN+rVV10's mean errors, with their shares of the enthalpies' mean size, were 0.17 eV (5%) for 19 sublimations of halides, 0.10 eV (9%) for 13 gaseous dimers and adducts, 0.31 eV (33%) for 9 gas reactions that each exchange two to four F for Cl (half of it from InF₃ alone) and 0.33 eV (35%) for 4 reactions that form gaseous acetylacetonates. In the first two groups its values mostly lie above the enthalpies. On r²SCAN+rVV10's structures the four shares were 4, 8, 50 and 52% in HSE06-D3(BJ); 11, 10, 39 and 46% in rev-vdW-DF2; 43, 42, 41 and 53% in RPBE; 4, 5, 35 and 24% in ωB97M-V.", "Energies are electronic ones, extrapolated to no smearing, with no zero-point, thermal or entropy terms and no spin–orbit coupling. They hold for this slab and coverage, and the slab's size wasn't varied for this case.", "These are differences between minima. No barrier was calculated, nor any decomposition of the ligands, and each gas is the one written molecule, though some would condense or form larger ones."], "values": [{"quantity": "energy to take up the last ligand from its acid", "definition": "[the surface with 1 tfac on its Zn atom and 1 Cl fewer] + Htfac → [the surface with 2 tfac on its Zn atom and 2 Cl fewer] + HCl", "eV": {"r²SCAN+rVV10": 0.45, "HSE06-D3(BJ)": 0.69, "rev-vdW-DF2": 0.6, "RPBE": 1.5, "ωB97M-V": 0.38}, "agreement": "The 4 methods with dispersion agree on the sign, and span 0.31 eV, or 69% of r²SCAN+rVV10's value. RPBE, without dispersion, has the same sign as r²SCAN+rVV10."}, {"quantity": "energy for the atom to leave with its ligands", "definition": "[the surface with 2 tfac on its Zn atom and 2 Cl fewer] → [the surface without its Zn atom and 2 Cl] + Zn(tfac)₂", "eV": {"r²SCAN+rVV10": 1.84, "HSE06-D3(BJ)": 1.66, "rev-vdW-DF2": 1.46, "RPBE": -0.82, "ωB97M-V": 1.93}, "agreement": "The 4 methods with dispersion agree on the sign, and span 0.47 eV, or 26% of r²SCAN+rVV10's value. RPBE, without dispersion, has the opposite sign to r²SCAN+rVV10."}, {"quantity": "energy for the atom to leave as its plain halide", "definition": "[the starting surface] → [the surface without its Zn atom and 2 Cl] + ZnCl₂", "eV": {"r²SCAN+rVV10": 2.59, "HSE06-D3(BJ)": 2.62, "rev-vdW-DF2": 2.22, "RPBE": 1.17, "ωB97M-V": 2.52}, "agreement": "The 4 methods with dispersion agree on the sign, and span 0.40 eV, or 15% of r²SCAN+rVV10's value. RPBE, without dispersion, has the same sign as r²SCAN+rVV10."}, {"quantity": "energy of the whole removal from this site", "definition": "[the starting surface] + 2 Htfac → [the surface without its Zn atom and 2 Cl] + Zn(tfac)₂ + 2 HCl", "eV": {"r²SCAN+rVV10": 2.73, "HSE06-D3(BJ)": 2.91, "rev-vdW-DF2": 2.59, "RPBE": 1.82, "ωB97M-V": 2.64}, "agreement": "The 4 methods with dispersion agree on the sign, and span 0.32 eV, or 12% of r²SCAN+rVV10's value. RPBE, without dispersion, has the same sign as r²SCAN+rVV10."}, {"quantity": "energy of the vacancy's healing", "definition": "[the surface without its Zn atom and 2 Cl] → [the surface without its Zn atom and 2 Cl, with its other metal atoms free to change sites]", "eV": {"r²SCAN+rVV10": -0.78, "HSE06-D3(BJ)": -0.8, "rev-vdW-DF2": -0.72, "RPBE": -0.49, "ωB97M-V": -0.75}, "agreement": "The 4 methods with dispersion agree on the sign, and span 0.08 eV, or 10% of r²SCAN+rVV10's value. RPBE, without dispersion, has the same sign as r²SCAN+rVV10."}, {"quantity": "energy of the whole removal from the bulk crystal", "definition": "[one Zn atom's share of the bulk crystal] + 2 Htfac → Zn(tfac)₂ + 2 HCl", "eV": {"r²SCAN+rVV10": 1.76, "HSE06-D3(BJ)": 1.9, "rev-vdW-DF2": 1.67, "RPBE": 1.09, "ωB97M-V": 1.69}, "agreement": "The 4 methods with dispersion agree on the sign, and span 0.23 eV, or 13% of r²SCAN+rVV10's value. RPBE, without dispersion, has the same sign as r²SCAN+rVV10."}], "notes": ["In the search for the surface with 2 tfac on its Zn atom and 2 Cl fewer, the learned potential met a form 0.15 eV below its own lowest, in which the surface rebuilt itself, and which DFT didn't calculate. That form was passed over, so the state may be metastable.", "The energies of leaving and removal are to the vacancy at the atom's own site. Adding the energy of healing gives them once its neighbours have moved."], "states": {"about": "All of these are r²SCAN+rVV10's, unless a key names another method. An atom's number is its place in the cell, and a bonded neighbour is any atom within about 1.3 times the sum of the covalent radii. A slab's gap and edges are those of the whole thin slab at its k-points, surface states and underside included, so they aren't the material's own. Where a molecule has no bound empty level, its LUMO is a state of its box. The dipole is the whole cell's, and is positive where its positive end is on top. Numbers differ from state to state. Positions are those of the reacting atom, its ligands and their bonded neighbours, or of the atoms around a vacancy, with the vacuum along +z.", "each": [{"state": "the starting surface", "formula": "Zn₂₄Cl₄₈", "bonded_neighbours_Å": {"Zn21": "Cl45 2.27, Cl48 2.27, Cl63 2.29, Cl62 2.31"}, "bonds_that_tie_it_to_the_surface_Å": {"Zn21": [2.27, 2.27, 2.29, 2.31]}, "bader_charges_e": {"Zn21": 1.19}, "gap_eV": {"r²SCAN+rVV10": 3.82, "HSE06-D3(BJ)": 4.74}, "band_edges_from_the_vacuum_eV": {"r²SCAN+rVV10": {"highest_filled": -7.2, "lowest_empty": -3.38}, "HSE06-D3(BJ)": {"highest_filled": -7.83, "lowest_empty": -3.09}}, "dipole_e_Å": 0.49, "positions_Å": "Zn21 11.65 11.70 14.50; Cl45 13.78 12.43 14.23; Cl48 10.77 11.55 12.42; Cl62 10.35 13.33 15.52; Cl63 11.75 9.76 15.71"}, {"state": "the surface with 1 tfac on its Zn atom and 1 Cl fewer", "formula": "Zn₂₄C₅H₄O₂Cl₄₇F₃", "other_starts_relaxed_by_dft_lie_higher_by_eV": [0.0, 0.05, 0.12], "bonded_neighbours_Å": {"Zn21": "O81 1.99, Cl48 2.25, Cl45 2.26, Cl62 2.36"}, "bonds_that_tie_it_to_the_surface_Å": {"Zn21": [2.25, 2.26, 2.36]}, "ligands'_bonds_to_metal_atoms_Å": ["tfac: O72–Zn11 1.98, O81–Zn11 2.29, O81–Zn21 1.99"], "rise_from_its_starting_place_Å": -0.15, "bader_charges_e": {"Zn21": 1.24, "O72": -1.19, "O81": -1.23, "sum over the ligands": -0.68}, "gap_eV": {"r²SCAN+rVV10": 3.2, "HSE06-D3(BJ)": 4.19}, "dipole_e_Å": 0.88}, {"state": "the surface with 2 tfac on its Zn atom and 2 Cl fewer", "formula": "Zn₂₄C₁₀H₈O₄Cl₄₆F₆", "other_starts_relaxed_by_dft_lie_higher_by_eV": [0.0, 0.17, 0.19], "bonded_neighbours_Å": {"Zn21": "O85 1.99, O71 2.09, O80 2.24, Cl48 2.33, Cl45 2.43"}, "bonds_that_tie_it_to_the_surface_Å": {"Zn21": [2.33, 2.43]}, "ligands'_bonds_to_metal_atoms_Å": ["tfac: O71–Zn21 2.09, O80–Zn19 1.99, O80–Zn21 2.24", "tfac: O85–Zn21 1.99, O94–Zn11 1.96"], "rise_from_its_starting_place_Å": 0.58, "bader_charges_e": {"Zn21": 1.36, "O71": -1.21, "O80": -1.25, "O85": -1.2, "O94": -1.22, "sum over the ligands": -1.41}, "gap_eV": {"r²SCAN+rVV10": 3.11, "HSE06-D3(BJ)": 4.08}, "band_edges_from_the_vacuum_eV": {"r²SCAN+rVV10": {"highest_filled": -6.79, "lowest_empty": -3.69}, "HSE06-D3(BJ)": {"highest_filled": -7.41, "lowest_empty": -3.33}}, "dipole_e_Å": 0.9, "positions_Å": "Zn11 12.37 8.01 14.39; Zn19 9.07 14.68 14.16; Zn21 11.38 11.89 15.09; Cl45 13.63 12.36 14.31; Cl48 10.73 11.78 12.85; O71 9.52 11.31 15.85; C72 9.05 11.83 16.88; C73 8.12 10.95 17.74; F74 6.90 11.50 17.84; F75 7.99 9.72 17.24; F76 8.60 10.84 19.00; C77 9.31 13.12 17.38; C78 10.04 14.06 16.68; C79 10.53 15.30 17.33; O80 10.37 13.86 15.42; H81 8.97 13.36 18.38; H82 10.04 15.48 18.28; H83 10.42 16.16 16.67; H84 11.60 15.17 17.50; O85 12.18 11.95 16.91; C86 11.96 11.19 17.88; C87 12.33 11.83 19.24; F88 13.66 11.90 19.35; F89 11.85 13.08 19.32; F90 11.86 11.14 20.29; C91 11.45 9.89 17.89; C92 11.30 9.08 16.76; C93 10.64 7.75 16.92; O94 11.71 9.42 15.59; H95 11.18 9.47 18.84; H96 11.33 6.94 16.66; H97 9.80 7.70 16.22; H98 10.28 7.59 17.93"}, {"state": "Htfac", "formula": "C₅H₅O₂F₃", "bonded_neighbours_Å": {"H1": "O11 1.02"}, "bader_charges_e": {"H1": 0.65, "O11": -1.19}}, {"state": "HCl", "formula": "HCl", "bonded_neighbours_Å": {"H1": "Cl2 1.28"}, "bader_charges_e": {"H1": 0.29, "Cl2": -0.29}}, {"state": "the surface without its Zn atom and 2 Cl", "formula": "Zn₂₃Cl₄₆", "other_starts_relaxed_by_dft_lie_higher_by_eV": [0.04, 0.05, 0.1, 0.15, 0.31], "bonded_neighbours_Å": {"Cl47": "Zn15 2.44, Zn20 2.44, Zn19 2.46", "Cl44": "Zn15 2.26, Zn16 2.30", "Zn15": "Cl40 2.25, Cl41 2.26, Cl44 2.26, Cl47 2.44", "Zn19": "Cl57 2.24, Cl51 2.25, Cl55 2.25, Cl47 2.46", "Zn16": "Cl39 2.25, Cl60 2.26, Cl44 2.30, Cl59 2.32", "Zn11": "Cl38 2.26, Cl45 2.29, Cl58 2.29, Cl35 2.30", "Cl60": "Zn16 2.26, Zn9 2.28", "Zn9": "Cl33 2.26, Cl60 2.28, Cl42 2.30, Cl56 2.31"}, "gap_eV": {"r²SCAN+rVV10": 3.77, "HSE06-D3(BJ)": 4.7}, "dipole_e_Å": 0.41, "positions_Å": "Zn9 18.07 11.44 13.93; Zn11 4.97 19.63 13.51; Zn15 12.40 14.30 13.36; Zn16 15.79 14.43 14.36; Zn19 8.75 14.84 13.84; Cl44 13.97 13.02 14.37; Cl47 10.38 13.01 13.81; Cl60 17.35 13.09 15.32"}, {"state": "Zn(tfac)₂", "formula": "ZnC₁₀H₈O₄F₆", "bonded_neighbours_Å": {"Zn1": "O25 1.93, O11 1.93, O2 1.93, O16 1.93"}, "bader_charges_e": {"Zn1": 1.4, "O2": -1.2, "O11": -1.22, "O16": -1.2, "O25": -1.22}, "homo_lumo_gap_eV": {"r²SCAN+rVV10": 3.53, "HSE06-D3(BJ)": 4.45}, "positions_Å": "Zn1 11.31 10.01 8.50; O2 12.25 8.39 8.02; C3 13.41 8.46 7.50; C4 13.98 7.06 7.20; F5 15.21 7.11 6.65; F6 14.06 6.34 8.33; F7 13.18 6.41 6.35; C8 14.17 9.57 7.19; C9 13.76 10.91 7.40; C10 14.68 12.02 7.01; O11 12.65 11.26 7.91; H12 15.14 9.41 6.75; H13 14.84 12.67 7.87; H14 15.63 11.67 6.63; H15 14.18 12.63 6.25; O16 10.76 10.18 10.35; C17 9.55 10.39 10.65; C18 9.34 10.50 12.16; F19 9.71 9.36 12.77; F20 10.08 11.50 12.66; F21 8.06 10.74 12.50; C22 8.45 10.51 9.81; C23 8.50 10.43 8.40; C24 7.24 10.58 7.61; O25 9.56 10.23 7.72; H26 7.49 10.69 10.27; H27 7.08 9.66 7.04; H28 7.36 11.39 6.89; H29 6.37 10.77 8.24"}, {"state": "ZnCl₂", "formula": "ZnCl₂", "bonded_neighbours_Å": {"Zn1": "Cl3 2.05, Cl2 2.05"}, "bader_charges_e": {"Zn1": 1.09, "Cl3": -0.55}}, {"state": "the surface without its Zn atom and 2 Cl, with its other metal atoms free to change sites", "formula": "Zn₂₃Cl₄₆", "other_starts_relaxed_by_dft_lie_higher_by_eV": [0.44, 0.49], "bonded_neighbours_Å": {"Zn15": "Cl60 2.26, Cl59 2.27, Cl39 2.27, Cl40 2.28", "Cl60": "Zn20 2.25, Zn15 2.26", "Cl59": "Zn15 2.27, Zn19 2.27", "Zn20": "Cl60 2.25, Cl47 2.27, Cl49 2.27, Cl46 2.28", "Zn11": "Cl43 2.25, Cl45 2.27, Cl52 2.28, Cl56 2.31", "Cl45": "Zn10 2.27, Zn11 2.27", "Zn14": "Cl48 2.27, Cl38 2.28, Cl61 2.30, Cl58 2.31", "Zn10": "Cl51 2.25, Cl32 2.26, Cl45 2.27, Cl33 2.27"}, "gap_eV": {"r²SCAN+rVV10": 3.81, "HSE06-D3(BJ)": 4.74}, "dipole_e_Å": 0.57}]}, "run_times": ["r²SCAN+rVV10 relaxation in our DFT code, with the learned potential PET-MAD choosing the steps, 19 runs (69 to 98 atoms): 26 to 240 s each on 16 vCPUs (AMD EPYC, Intel Xeon, Intel Xeon 6975P-C).", "r²SCAN+rVV10 single point in our DFT code, with a search for lower electronic states, 19 runs (69 to 98 atoms): 45 to 160 s each on 16 vCPUs (AMD EPYC, AMD EPYC 9755, Intel Xeon 6975P-C).", "search for low forms with the learned potential PET-MAD and D3(BJ), 7 runs (69 to 98 atoms): 758 to 4,026 s each on 16 vCPUs (AMD EPYC, Intel Xeon).", "search for low forms with the learned potential PET-MAD and D3(BJ) (72 atoms): 1,075 s on 32 vCPUs (AMD EPYC).", "rev-vdW-DF2 single point in our DFT code, with a search for lower electronic states, 5 runs (69 to 98 atoms): 39 to 108 s each on 16 vCPUs (AMD EPYC, Intel Xeon, Intel Xeon 6975P-C).", "RPBE single point in our DFT code, with a search for lower electronic states, 5 runs (69 to 98 atoms): 20 to 68 s each on 16 vCPUs (AMD EPYC, Intel Xeon, Intel Xeon 6975P-C).", "HSE06-D3(BJ) single point in our DFT code, with a search for lower electronic states, 3 runs (72 to 98 atoms): 16 to 29 s each on one H100.", "ωB97M-V single point in our DFT code, with a search for lower electronic states, 2 runs (69 to 72 atoms): 34 to 36 s each on one H200.", "ωB97M-V single point in our DFT code, with a search for lower electronic states, 2 runs (85 to 98 atoms): 50 to 57 s each on one H100.", "search for a molecule's low forms with the learned potential OrbMol-v2, 4 runs (2 to 29 atoms): 9 to 111 s each on 8 vCPUs (AMD EPYC, Intel Xeon).", "r²SCAN+rVV10 relaxation of a molecule in our DFT code, with the learned potential OrbMol-v2 choosing the steps, 4 runs (2 to 29 atoms): 13 to 58 s each on 16 vCPUs (AMD EPYC).", "r²SCAN+rVV10 single point of a molecule in our DFT code, with a search for lower electronic states, 2 runs (15 to 29 atoms): 43 to 62 s each on 16 vCPUs (AMD EPYC).", "rev-vdW-DF2 single point of a molecule in our DFT code, with a search for lower electronic states, 2 runs (15 to 29 atoms): 20 to 43 s each on 16 vCPUs (AMD EPYC).", "RPBE single point of a molecule in our DFT code, with a search for lower electronic states, 2 runs (15 to 29 atoms): 10 to 28 s each on 16 vCPUs (AMD EPYC).", "HSE06-D3(BJ) single point of a molecule in our DFT code, with a search for lower electronic states, 2 runs (15 to 29 atoms): 12 to 19 s each on one H200.", "ωB97M-V single point of a molecule in our DFT code, with a search for lower electronic states, 2 runs (15 to 29 atoms): 22 to 31 s each on one H200.", "r²SCAN+rVV10 single point of a molecule in our DFT code, with a search for lower electronic states, 2 runs (2 to 3 atoms): 37 to 41 s each on 8 vCPUs (AMD EPYC).", "rev-vdW-DF2 single point of a molecule in our DFT code, with a search for lower electronic states, 2 runs (2 to 3 atoms): 21 to 23 s each on 8 vCPUs (AMD EPYC).", "RPBE single point of a molecule in our DFT code, with a search for lower electronic states, 2 runs (2 to 3 atoms): 9 to 10 s each on 8 vCPUs (AMD EPYC).", "HSE06-D3(BJ) single point of a molecule in our DFT code, with a search for lower electronic states, 2 runs (2 to 3 atoms): 17 to 24 s each on 8 vCPUs (AMD EPYC).", "ωB97M-V single point of a molecule in our DFT code, with a search for lower electronic states, 2 runs (2 to 3 atoms): 60 to 72 s each on 8 vCPUs (AMD EPYC).", "HSE06-D3(BJ) single point in our DFT code, with a search for lower electronic states (69 atoms): 200 s on 16 vCPUs (AMD EPYC).", "ωB97M-V single point in our DFT code, with a search for lower electronic states (69 atoms): 724 s on 16 vCPUs (AMD EPYC).", "HSE06-D3(BJ) single point in our DFT code, with a search for lower electronic states (69 atoms): 14 s on one H200.", "r²SCAN+rVV10 single point of the bulk crystal in our DFT code, with a search for lower electronic states (12 atoms): 8 s on 16 vCPUs (AMD EPYC).", "rev-vdW-DF2 single point of the bulk crystal in our DFT code, with a search for lower electronic states (12 atoms): 7 s on 16 vCPUs (AMD EPYC).", "RPBE single point of the bulk crystal in our DFT code, with a search for lower electronic states (12 atoms): 6 s on 16 vCPUs (AMD EPYC).", "HSE06-D3(BJ) single point of the bulk crystal in our DFT code, with a search for lower electronic states (12 atoms): 15 s on one H200.", "ωB97M-V single point of the bulk crystal in our DFT code, with a search for lower electronic states (12 atoms): 20 s on one H200."]}